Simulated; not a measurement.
{"formula": "LiCl·H2O", "space_group": "Cmcm", "property": "point defect", "of": {"defect": "interstitial Li"}, "method": {"name": "DD-RSH-CAM supercell at one k-point, with the atoms held where r²SCAN left them after a search in PBEsol, and corrected for its size", "program": "VASP 6.6.1, with our DFT code for the band gap and the permittivities, and pydefect 0.10.1 for the correction"}, "notes": ["Charges from +1 to −1 were calculated, in a supercell of 80 atoms whose images lie 10.7 Å apart. There, at one mean-value k-point, away from Γ, VASP relaxed seven defect structures with PBEsol, and then, with r²SCAN, the best at each charge that the defect held. A relaxation stops, often at its first step in the second functional, once it is predicted to gain under 4 meV more in the first or 8 meV in the second, and that gain is counted. One that runs out of steps may have up to 50 meV left. The size correction (after Kumagai and Oba) uses a static permittivity of 8.6 to 9.5 by axis.", "Only its likeliest places were calculated, so a lower one may have been missed. Only the nearest neighbours are listed, so longer bonds may be left out.", "In our tests on nine oxides of Zn, Cd or main-group metals, DD-RSH-CAM's gap was always wider than the measured one, by 0.7 eV on average. So this gap may be too wide, and levels may lie nearer one edge or both than is given.", "The remaining notes are on the crystal's structure and ground state.", "The gap in r²SCAN is typically 20 to 30% too narrow, by our tests."], "caution": "Some of these results are doubtful; see the notes after them.", "values": {"host_band_gap_eV": 9.24, "stable_charges": [1], "further_charges_may_be_stable": true, "transition_levels": []}, "structure": {"cell": {"a": 7.592, "b": 7.681, "c": 7.591}, "sites": [["Li", "4a", 0, 0, 0], ["Li", "4c", 0, 0.3197, 0.25], ["O", "8f", 0, 0.2652, 0.507], ["H", "16h", 0.1004, 0.3147, 0.5705], ["Cl", "8g", 0.2389, 0.0248, 0.25]], "relaxed_in": "r²SCAN", "starting_structure": "a measured one from the Crystallography Open Database"}, "ground_state": {"method": "r²SCAN", "program": "our DFT code", "energy_above_hull_meV_per_atom": 0, "magnetic_order": "none"}, "notes_on_the_results": {"notes": ["VASP then ran DD-RSH-CAM on three of the defect's structures and on the perfect cell, with the atoms held. Those are the states that were stable in r²SCAN or might become so, and the hybrid hasn't tested any other charge. The valence-band top is the perfect cell's highest level, moved by r²SCAN's step from its k-point to the true top, and the gap of 9.2 eV is DD-RSH-CAM's by our DFT code. DD-RSH-CAM's share of exact exchange falls from 100% at short range to 39% at long range, which is the inverse of the crystal's electronic permittivity, and is half way between at 0.4 Å.", "The study in r²SCAN has these doubts. A charge more negative than 0 would be unusual for this defect, and isn't counted. Whether a charge more negative than +1 is stable isn't known, since that turns on an energy that this method can't give. The hybrid ran only on its structures, so a level beside a charge of −1 isn't settled here either.", "As the Fermi level rises through the gap, the defect's charge seems to go from +1 to −1. (+1/−1) isn't settled, and came out 6.12 eV above the valence-band top and 3.12 eV below the conduction-band bottom. It takes more than one electron at once (negative U), and there the charge 0 lies 2.02 eV higher.", "Counting from the valence-band top, the study from r²SCAN's energies, in HSE06's gap of 6.9 eV, has (+1/−1) at 4.52 eV. That puts (+1/−1) 2.42 eV below HSE06's conduction-band bottom. Not all of that study's levels are settled.", "At a charge of +1, it has 2 O at 2.00 Å, 4 H at 2.20 Å and 2 Cl at 2.32 Å. At a charge of −1, it has 1 O at 1.78 Å, 2 H at 1.90 Å and 2 Cl at 2.30 to 2.34 Å, and one H atom has moved 2.0 Å off its site.", "At a charge of −1, DD-RSH-CAM leaves a force of 1.4 eV/Å, net of any in the perfect cell, on an atom, so that state might gain up to some tenths of an eV by relaxing.", "At a charge of −1 the defect has more electrons than its kind usually holds. The extra electrons may be trapped on the host's atoms beside it, and no run shows whether they would be lower if trapped far away."], "on_the_method": {"known_error": "This sort of defect wasn't checked systematically, but donors' levels deeper than 0.1 eV were 0.4 eV from measured ones on average, and anion vacancies' 0.2 eV."}}, "run_times": {"this_property": ["Our DFT code, r²SCAN DFPT permittivity and Born charges with their ground state (20 atoms, 36 k-points, further k-points of its own for the field's response): 9 s on 16 vCPUs (AMD EPYC).", "Our DFT code, RPA@r²SCAN dielectric matrix at one q-point with its ground state (20 atoms, 2 k-points, 923 empty bands, 150 eV screening cutoff): 11 s on 16 vCPUs (AMD EPYC).", "Our DFT code, DD-RSH-CAM single point (20 atoms, 32 k-points): 25 s on 16 vCPUs (AMD EPYC).", "Our DFT code, DD-RSH-CAM's screened stand-in single point with band energies (20 atoms, 32 k-points, bands at 1 k-point): 33 s on 16 vCPUs (AMD EPYC).", "Our DFT code, r²SCAN single point (20 atoms, 36 k-points): 7 s on 4 vCPUs (AMD EPYC).", "Our DFT code, HSE06 single point with band energies (20 atoms, 32 k-points, bands at 1 k-point): 22 s on 16 vCPUs (AMD EPYC).", "Our DFT code, r²SCAN single point with band energies (20 atoms, 108 k-points, bands at 4 k-points): 10 s on 4 vCPUs (AMD EPYC).", "Our DFT code, r²SCAN DFPT Γ-point phonons, permittivity and Born charges with their ground state (20 atoms, 36 k-points, further k-points of its own for the field's response): 22 s on 16 vCPUs (AMD EPYC).", "pydefect, finite-size charge corrections, 10 runs: 2 to 3 s each on 4 vCPUs, summing to 21 s.", "Its runs, timed or not, include those on the perfect crystal, and the semilocal search for the defect's structures."]}}